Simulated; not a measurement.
{"material": "amorphous SiO₂/largely crystalline HfO₂ with an oxide layer of 75% Pm and 25% Mg", "family": "dipole layers between amorphous silica and largely crystalline hafnia", "design": {"dopant": "Pm", "codopant": "Mg", "share": 25}, "added_cations_1e14_per_cm2": {"Mg": 1.81, "Pm": 5.44}, "method": "Learned potentials made this structure. NEP89 quenched the two films, and PET-MAD relaxed them, and then, with every mass set to 25 u, melted the middle of the stack at 5000 K, held it at 3200 K for 4.5 ps, cooled it to 1400 K in 9 ps and then to 100 K, and relaxed it. r²SCAN in our DFT code at 500 eV (PAW, Γ point, dipole correction) then relaxed it for up to 12 steps, towards 0.12 eV/Å. Atoms tagged 0 stayed where the potentials put them, and those tagged 2 moved as one body. The undoped stacks' and crystalline oxides' values were calculated beforehand in our DFT code, with the same PAW files. A threshold shift is the vacuum step of a blank, which is the same stack with a layer of HfO₂, less this stack's. The learned potential is poor for open 4f shells, so it melted La in place of Pm, and only the DFT relaxation tells the two apart. There Pm is trivalent, with its 4f electrons held in the core, so their levels are left out of the gap.", "check_against_measurements": "This method missed its check: for six elements, differences between mean shifts were 0.32 V off, where 0.25 was allowed and predicting no change gives 0.44. That supports a large change's direction, and not its size. The other quantities are unchecked. No measured shift was compared for Pm.", "limits": "There is no silicon channel, gate metal or fixed charge, and the layer was put at the interface by hand. The potentials have no explicit long-range electrostatics. PET-MAD's energies favour large dipoles more than r²SCAN's do, so it probably exaggerates differences between layers. The slab's free faces can set its gap. The melt's height is fixed by an assumed volume for each oxide, which the added thickness mostly repeats.", "note": "This is one small glass. Its step scatters from glass to glass by 0.6 to 1.2 V, depending on the layer, so only the mean of many is a prediction. A state's shares are as our DFT code divides it among the atoms, and another division would give other shares.", "caution": "Some of these results are doubtful; see the notes after them.", "zero_of_the_shifts": "The blank only adds HfO₂ to HfO₂, which should shift nothing, yet its vacuum step lies 0.26 ± 0.05 V from that of the stack with no layer, for an unknown cause. So the zero of these shifts is unsure by about that much, and those from the blank were mostly more negative than the measured ones.", "threshold_shift_of_all_cells_V": {"mean": -0.619, "standard_error": 0.078, "cells": 128, "mean_from_the_stack_with_no_layer": -0.355}, "r2SCAN": {"vacuum_step_hafnia_less_silica_eV": -1.831, "slab_gap_eV": 3.674, "highest_filled_state_shares": {"Si": 0.02, "O": 0.95, "Hf": 0.0, "Pm": 0.03, "Mg": 0.0}, "lowest_empty_state_shares": {"Si": 0.0, "O": 0.4, "Hf": 0.59, "Pm": 0.0, "Mg": 0.0}, "threshold_shift_V": -0.19, "largest_force_left_eV_per_angstrom": 0.246, "dopants": {"Mg": {"effective_coordination_number": 3.5, "oxygen_bond_angstrom": 1.971, "share_of_its_oxygens_on_Si": 0.71, "share_of_its_oxygens_on_Hf": 0.43}, "Pm": {"effective_coordination_number": 5.3, "oxygen_bond_angstrom": 2.359, "share_of_its_oxygens_on_Si": 0.52, "share_of_its_oxygens_on_Hf": 0.44}}, "Si_O_Si_bridges": 41, "oxygens_on_one_Si": 14, "O_O_bonds": 0}, "structure_from_the_learned_potentials": {"cell_angstrom": [10.5, 10.5, 29.0], "elements": "Si O O Si O O Si O O O O O O O O O O O Si Si O Si O O O O Si Si O O Si O O Si Si O Si O Si Si O O O O Si Si O O O O O O O Si Si O O O Si Si Si O O Si O O O Si O O O Si O Hf Hf O Hf O O O Hf O O Hf O O O O O O Hf Hf Hf O O O O Hf O Hf Hf O O Hf Hf O O Hf O Hf Hf O Hf O Hf O Hf O O O O O Hf O O Hf O O O Hf O O O O O O O O O O O Hf O Hf Pm Pm O Pm O Pm Pm O O O O O Pm O O Mg O Mg O", "tags": "1101100101110010011011110110010001000101000001111001001000110110100010101112221221122122211212112222111212211222211211112211221211212112212211121111111111111111111", "positions_angstrom": [[3.522, 7.452, 13.969], [3.545, 6.497, 9.853], [6.627, 9.704, 5.349], [7.499, 3.748, 15.191], [8.286, 6.3, 11.938], [6.718, 4.893, 7.543], [4.509, 2.993, 8.256], [5.85, 2.979, 9.179], [7.6, 8.615, 7.641], [2.089, 1.665, 10.266], [5.662, 5.945, 11.414], [9.513, 1.606, 13.023], [5.556, 5.339, 5.206], [1.045, 4.351, 5.866], [4.116, 9.786, 9.842], [8.348, 3.036, 8.206], [1.243, 9.675, 5.48], [7.574, 4.807, 10.023], [9.101, 5.413, 13.086], [0.204, 8.68, 6.256], [3.357, 6.714, 12.476], [8.708, 1.086, 14.363], [10.151, 6.521, 13.57], [9.02, 9.217, 9.814], [4.457, 6.346, 7.325], [5.941, 3.996, 15.61], [4.054, 5.865, 11.282], [7.862, 9.688, 6.426], [9.864, 2.401, 6.169], [10.089, 4.205, 12.589], [4.021, 10.445, 8.366], [7.293, 3.114, 5.758], [2.915, 6.08, 5.233], [0.756, 2.052, 9.483], [3.371, 5.82, 8.388], [4.822, 3.277, 6.676], [7.117, 3.914, 8.787], [0.04, 0.735, 8.854], [1.555, 5.878, 6.122], [7.124, 6.15, 10.806], [3.652, 4.265, 8.806], [3.831, 10.454, 5.245], [1.917, 5.953, 7.703], [3.85, 1.557, 8.455], [6.113, 4.17, 6.204], [5.382, 10.206, 10.911], [7.124, 7.462, 9.889], [7.944, 4.775, 13.999], [10.233, 2.605, 10.637], [1.891, 1.73, 6.098], [5.171, 9.845, 7.384], [6.625, 10.129, 9.793], [8.015, 0.734, 6.914], [0.844, 2.901, 6.603], [10.468, 2.643, 12.241], [9.223, 9.119, 5.748], [2.683, 10.059, 7.53], [0.941, 3.118, 8.216], [0.029, 9.668, 9.286], [7.526, 8.892, 9.25], [2.395, 0.167, 6.043], [3.576, 4.359, 11.592], [1.49, 2.402, 12.744], [8.362, 2.306, 6.735], [0.846, 9.349, 10.628], [4.749, 7.971, 5.326], [0.517, 7.113, 5.865], [4.431, 6.442, 5.711], [8.498, 3.929, 16.407], [0.293, 8.938, 7.863], [4.796, 1.102, 11.483], [5.069, 9.499, 5.785], [7.168, 7.863, 19.422], [6.677, 2.042, 19.498], [10.028, 0.739, 17.606], [3.724, 9.233, 21.975], [4.841, 7.484, 22.264], [6.206, 0.481, 23.736], [8.548, 1.886, 18.501], [3.722, 5.738, 21.975], [4.839, 0.483, 22.261], [5.472, 5.743, 18.06], [10.149, 0.034, 20.001], [7.505, 9.227, 23.364], [3.724, 2.235, 21.973], [4.663, 0.878, 15.118], [8.974, 5.73, 21.976], [6.25, 2.227, 21.778], [8.649, 0.477, 23.786], [0.266, 5.327, 17.815], [0.665, 5.819, 19.688], [2.256, 9.231, 23.368], [3.716, 5.713, 19.216], [3.4, 3.985, 23.788], [3.23, 2.453, 17.77], [4.675, 3.941, 20.106], [8.649, 3.976, 23.785], [4.839, 3.986, 22.261], [8.654, 7.479, 23.792], [7.501, 2.226, 23.362], [7.684, 7.761, 17.214], [4.85, 7.195, 20.146], [0.788, 4.585, 15.452], [2.253, 2.233, 23.363], [6.727, 5.825, 19.574], [0.957, 3.984, 23.737], [8.976, 9.227, 21.975], [1.313, 9.26, 19.607], [3.31, 3.766, 15.506], [10.093, 7.479, 22.267], [10.089, 3.978, 22.262], [1.004, 9.222, 21.784], [7.504, 5.728, 23.364], [0.406, 2.583, 17.744], [8.534, 9.252, 19.843], [3.405, 7.486, 23.794], [1.825, 3.977, 17.041], [9.602, 0.903, 15.7], [5.863, 1.832, 17.75], [8.804, 9.315, 17.856], [6.252, 9.225, 21.78], [6.212, 7.479, 23.738], [3.139, 2.236, 19.745], [0.918, 9.719, 17.75], [6.207, 3.982, 23.736], [2.253, 5.734, 23.367], [2.46, 0.344, 19.775], [1.0, 2.227, 21.78], [2.182, 4.319, 19.494], [4.711, 2.394, 16.238], [6.252, 5.729, 21.779], [3.037, 5.622, 17.344], [1.002, 5.727, 21.782], [7.436, 3.936, 19.555], [10.033, 4.234, 20.156], [3.4, 0.485, 23.786], [8.973, 2.226, 21.972], [7.151, 0.097, 19.786], [0.962, 7.478, 23.743], [0.958, 0.483, 23.737], [10.133, 7.648, 20.124], [9.139, 3.868, 18.271], [2.207, 7.278, 19.464], [10.09, 0.478, 22.262], [2.063, 4.612, 13.625], [2.231, 10.363, 12.259], [0.626, 9.456, 13.467], [5.765, 9.509, 14.479], [5.765, 9.218, 12.095], [5.185, 9.359, 19.054], [9.422, 8.746, 12.555], [8.24, 5.983, 18.212], [2.268, 6.809, 14.742], [8.579, 7.584, 15.539], [7.55, 2.209, 14.642], [4.817, 1.034, 20.081], [0.281, 6.912, 15.847], [3.508, 9.035, 13.753], [4.866, 6.994, 14.749], [4.67, 5.559, 16.117], [8.032, 10.2, 13.91], [3.62, 2.544, 11.017], [5.979, 8.744, 16.982]]}, "structure_after_r2SCAN": {"cell_angstrom": [10.5, 10.5, 29.0], "elements": "Si O O Si O O Si O O O O O O O O O O O Si Si O Si O O O O Si Si O O Si O O Si Si O Si O Si Si O O O O Si Si O O O O O O O Si Si O O O Si Si Si O O Si O O O Si O O O Si O Hf Hf O Hf O O O Hf O O Hf O O O O O O Hf Hf Hf O O O O Hf O Hf Hf O O Hf Hf O O Hf O Hf Hf O Hf O Hf O Hf O O O O O Hf O O Hf O O O Hf O O O O O O O O O O O Hf O Hf Pm Pm O Pm O Pm Pm O O O O O Pm O O Mg O Mg O", "tags": "1101100101110010011011110110010001000101000001111001001000110110100010101112221221122122211212112222111212211222211211112211221211212112212211121111111111111111111", "positions_angstrom": [[3.342, 8.059, 13.584], [3.479, 6.551, 9.816], [6.627, 9.704, 5.349], [7.101, 4.556, 14.976], [8.096, 6.746, 11.65], [6.718, 4.893, 7.543], [4.509, 2.993, 8.256], [5.855, 2.984, 9.174], [7.6, 8.615, 7.641], [1.956, 1.791, 10.396], [5.583, 5.897, 11.303], [8.924, 2.324, 12.868], [5.556, 5.339, 5.206], [1.045, 4.351, 5.866], [4.185, 9.86, 9.863], [8.348, 3.036, 8.206], [1.243, 9.675, 5.48], [7.554, 4.918, 9.961], [8.883, 5.886, 12.799], [0.204, 8.68, 6.256], [3.399, 6.947, 12.365], [8.223, 1.87, 14.276], [9.793, 7.069, 13.336], [8.968, 9.189, 9.817], [4.457, 6.346, 7.325], [5.546, 4.946, 15.273], [3.981, 5.94, 11.241], [7.862, 9.688, 6.426], [9.864, 2.401, 6.169], [9.919, 4.742, 12.272], [4.021, 10.445, 8.366], [7.293, 3.114, 5.758], [2.915, 6.08, 5.233], [0.658, 2.122, 9.506], [3.371, 5.82, 8.388], [4.822, 3.277, 6.676], [7.117, 3.914, 8.787], [-0.047, 0.776, 8.911], [1.555, 5.878, 6.122], [6.96, 6.286, 10.6], [3.652, 4.265, 8.806], [3.831, 10.454, 5.245], [1.917, 5.953, 7.703], [3.85, 1.557, 8.455], [6.113, 4.17, 6.204], [5.409, 10.362, 10.905], [6.771, 7.595, 9.719], [7.671, 5.266, 13.629], [10.079, 2.78, 10.551], [1.891, 1.73, 6.098], [5.171, 9.845, 7.384], [6.653, 10.274, 9.772], [8.015, 0.734, 6.914], [0.844, 2.901, 6.603], [10.143, 3.097, 12.137], [9.223, 9.119, 5.748], [2.683, 10.059, 7.53], [0.941, 3.118, 8.216], [-0.022, 9.676, 9.287], [7.462, 8.972, 9.221], [2.395, 0.167, 6.043], [3.362, 4.513, 11.649], [1.073, 2.817, 12.809], [8.362, 2.306, 6.735], [0.909, 9.448, 10.55], [4.749, 7.971, 5.326], [0.517, 7.113, 5.865], [4.431, 6.442, 5.711], [8.06, 4.99, 16.161], [0.293, 8.938, 7.863], [4.847, 1.242, 11.549], [5.069, 9.499, 5.785], [6.94, 9.05, 19.066], [6.436, 3.209, 19.129], [9.806, 1.904, 17.354], [3.498, 10.485, 21.615], [4.616, 8.737, 21.904], [5.981, 1.734, 23.376], [8.303, 3.062, 18.206], [3.497, 6.99, 21.615], [4.613, 1.736, 21.901], [5.287, 6.985, 17.718], [9.91, 1.236, 19.602], [7.279, 10.479, 23.004], [3.498, 3.488, 21.613], [4.091, 1.7, 14.94], [8.749, 6.983, 21.616], [6.025, 3.48, 21.418], [8.423, 1.73, 23.426], [0.049, 6.544, 17.421], [0.425, 7.037, 19.296], [2.031, 10.484, 23.008], [3.484, 6.93, 18.854], [3.174, 5.237, 23.428], [2.952, 3.541, 17.496], [4.475, 5.228, 19.761], [8.423, 5.228, 23.425], [4.613, 5.238, 21.901], [8.428, 8.731, 23.432], [7.276, 3.479, 23.002], [7.457, 8.881, 16.863], [4.603, 8.456, 19.782], [0.439, 5.482, 15.168], [2.028, 3.486, 23.003], [6.5, 6.991, 19.25], [0.732, 5.236, 23.377], [8.75, 10.479, 21.615], [1.11, 10.446, 19.253], [2.908, 4.606, 15.158], [9.867, 8.731, 21.907], [9.863, 5.231, 21.902], [0.779, 10.474, 21.424], [7.278, 6.98, 23.004], [0.142, 3.751, 17.479], [8.327, 10.418, 19.48], [3.18, 8.738, 23.434], [1.572, 5.066, 16.725], [9.304, 1.888, 15.469], [5.577, 2.967, 17.416], [8.622, 10.403, 17.494], [6.027, 10.477, 21.42], [5.986, 8.731, 23.378], [2.872, 3.411, 19.458], [0.76, 10.961, 17.43], [5.982, 5.234, 23.376], [2.028, 6.986, 23.007], [2.192, 1.557, 19.536], [0.775, 3.48, 21.42], [1.947, 5.539, 19.17], [4.322, 3.319, 15.91], [6.026, 6.981, 21.419], [2.874, 6.654, 16.976], [0.776, 6.98, 21.422], [7.192, 5.108, 19.214], [9.794, 5.475, 19.805], [3.174, 1.737, 23.426], [8.748, 3.478, 21.612], [6.925, 1.255, 19.383], [0.737, 8.73, 23.383], [0.732, 1.736, 23.377], [9.922, 8.882, 19.774], [8.892, 5.044, 17.941], [1.979, 8.47, 19.055], [9.864, 1.73, 21.902], [1.695, 5.22, 13.354], [1.441, 10.7, 12.303], [-0.124, 9.775, 13.54], [5.223, 10.413, 14.241], [5.981, 9.464, 12.124], [5.083, 10.532, 18.747], [8.409, 9.092, 12.887], [8.048, 7.156, 17.931], [2.019, 7.507, 14.297], [8.226, 8.454, 15.144], [7.042, 2.95, 14.661], [4.579, 2.212, 19.752], [0.042, 7.827, 15.291], [3.227, 9.599, 13.116], [4.63, 8.011, 14.556], [4.541, 6.586, 15.881], [7.487, 10.966, 14.02], [3.529, 2.631, 11.175], [5.76, 9.887, 16.637]]}, "notes_on_the_results": {"known_limit": "Where our DFT code holds a lanthanide's 4f shell in the core, it uses pslibrary's PAW files with an added f projector. That projector was set by agreement with VASP, so a repeat in VASP isn't wholly independent. "}, "run_times": ["melt and quench of 2 cells with the learned potential PET-MAD, 64 runs (163 atoms): 2,687 to 6,973 s each on 4 vCPUs (AMD EPYC, Intel Xeon).", "r²SCAN relaxation in our DFT code, 128 runs (163 atoms): 160 to 1,145 s each on 16 vCPUs (AMD EPYC, Intel Xeon).", "HSE06 single point in our DFT code, 4 runs (163 atoms): 549 to 961 s each on 16 vCPUs (AMD EPYC, Intel Xeon)."]}